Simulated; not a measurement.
{"step": "TiI4* → TiI3* + I*", "covered_by": "CH3*, 12 in the cell, or 8.8 a nm²", "face": "C54-TiSi₂(111)", "about": "Part of a network of reactions for the thermal atomic layer deposition of TiSi2 on itself. The slab was cut from the crystal at rev-vdW-DF2's lattice (a = 4.805, b = 8.267, c = 8.541 Å), and is 6.9 Å thick, with its lowest 42% of atoms held and Si outermost. In rev-vdW-DF2 it had the lowest surface energy of 26 endings of 9 low-index faces that aren't polar, each in its smallest cell, at chemical potentials midway between those of the film's equilibria with its two neighbouring solids. In rev-vdW-DF2's tests of this slab with Cl, CO and an adatom, a finer k-mesh than the energies' moved an energy of adsorption by up to 0.01 eV (1.1%), a wider cell (where the site was the same) by 0.006 eV (0.5%), and more held layers by 0.04 eV (3.5%), where the percentages are of those energies' mean size. The film is taken to be this form of the crystal, though it may grow in another, or be amorphous.", "method": "Plane-wave PAW DFT in our DFT code. rev-vdW-DF2 made the structures and vibrations, from starts that learned potentials proposed, and r²SCAN+rVV10, optB88-vdW and RPBE are single points on those structures. optB88-vdW is close kin to rev-vdW-DF2, so their agreement shows little. RPBE has no dispersion, so it binds large fragments too weakly, to the slab and to each other. A star marks what is adsorbed. Energies are electronic, with no zero-point energy unless they say so. PET-MAD ran with D3 dispersion. The slab is Ti24Si48, with its lowest 30 atoms held, in a cell of 1.36 nm² by 27.5 Å, with a dipole correction. Its k-mesh is 2×2 shifted for structures and 3×3 for energies, which are extrapolated from a Gaussian smearing of 0.2 eV. Each energy had a search for lower electronic states. rev-vdW-DF2's also tested for a magnet, and the other methods have spin only where it found one. In a bond or a structure the slab's atoms are marked (s) and the layer's (l), and z is from the slab's highest atom under the layer alone. Atoms count as bonded within 1.22 times the sum of their covalent radii plus 0.1 Å, and hollows of different stacking aren't told apart. Wavenumbers are with the slab held still, so by the reduced mass the stretch of a bond to one of its atoms is too low, by up to about half where that atom is much the lighter. The layer is held still too, so the stretch of a heavy atom's bond to one of its light atoms can be several times too low. The layer's copies are spectators, and whatever the equation names is added to them. Every structure has that same count, which stay whole on the slab but are arranged anew, and its energy is taken against the layer alone, as its own search arranged it, which needn't be the lowest way. What is added can squeeze the spectators into the rest of a small cell, which can cost more than on a wide face at this coverage. Only a metal atom that is added, bare or in a complex, may bond to spectators, and not if one of its ligands is their like. Any other bond to one counts as another species, and so as another step. Whether such a layer would form, or last at a process's temperature, isn't tested here. Each reactant and product is at its lowest found, in a cell of its own with the whole layer. But TiI4* was sought by landing the free molecule, so a lower form may lie behind a barrier. A path may pass through such a form, and the values still count from the given one.", "the_layer_alone_in_rev-vdW-DF2": {"copies_by_their_bonds": {"C to 1 Si": 8, "C to 1 Si and 1 Ti; H to 1 Ti": 4}, "it_rebuilds_the_face": "It moves atoms of the slab by up to about 1.4 Å."}, "search": "The learned potential PET-MAD began 18 scans and 40 guesses with the bonds half made, tried tops in 80 further arrangements of the spectators, and refined the lowest. DFT tried 2 of its lowest paths, and a lower one may exist. Moves between sites, of the spectators too, are taken to be faster than the step.", "known_errors": ["Against 15 barriers of small molecules on Ru, Rh, Ir and NiAl, derived from measurements (three are those of functionals that match molecular beams, one of them RPBE), the mean absolute error was 0.41 eV (46% of the mean size) in rev-vdW-DF2, 0.50 (55%) in r²SCAN+rVV10, 0.35 (39%) in optB88-vdW and 0.16 (18%) in RPBE. On average rev-vdW-DF2 put the 7 from the gas 0.56 eV (77%) too low, the 5 splittings on the surface 0.29 eV (31%) too low and the 3 recombinations 0.28 eV (22%) too high. In rev-vdW-DF2, 29 differences between them of over 0.2 eV (0.87 on average) were 58% off, and 86% had the right sign. So rev-vdW-DF2 missed our pass mark (0.2 eV and 25%, with differences under 50% off and 85% right in sign). RPBE met it. Trends between faces are barely tested. No measured case had a halogen, a precursor or a large ligand, or was on Mo or a silicide.", "In all 26 whole reactions that were checked against tabulated enthalpies (of metal halides, carbonyls and RuO₄), all four methods put the way from the gaseous precursor to the film too far uphill, by a mean 1.6 to 1.9 eV a molecule (47% to 57% of the mean size). Their spread doesn't show this error, and how it's shared among the steps is unknown.", "That check is of clean faces. Among spectators only two values were checked, water's binding among O on Ru and CO's barrier to burning among O on Rh (with 0.44 of a layer, against the measured 0.5), and the mean absolute error was 0.18 eV (20% of the mean size) in rev-vdW-DF2, 0.33 (37%) in r²SCAN+rVV10, 0.18 (21%) in optB88-vdW and 0.27 (30%) in RPBE. These are too few for a pass.", "A lower arrangement may exist. A fragment that is no step's reactant has seldom had such a start.", "Of 161 random states and tops on covered faces, a search twice as long from another seed found one lower by over 0.1 eV for 29 (18%), by 1.12 eV at most, and only a higher one for 25. It found one for 1 of the 2 that had none.", "In 14 random cases with no spin in the narrower cells, VASP's r²SCAN+rVV10 gave the saddles' heights over their two ends within 0.008 eV of this program's on average (1.0% of their mean size), and 0.04 eV at worst."], "outcome": "The top is a saddle that was converged on DFT's forces, with a negative curvature along its mode. DFT relaxations from its two sides gave the structures before and after it. Those could stop at 0.05 eV/Å, so either may be a shelf and no true minimum.", "top_above_the_reactants_eV": {"covered": {"rev-vdW-DF2": 1.4, "r²SCAN+rVV10": 1.21, "optB88-vdW": 1.58, "RPBE": 2.22, "range": "1.01 eV, 63% of their mean size (0.37 eV without RPBE)"}, "clean": {"rev-vdW-DF2": 0.03, "r²SCAN+rVV10": 0.07, "optB88-vdW": 0.02, "RPBE": 0.08}}, "top_above_the_free_molecule_eV": {"covered": {"rev-vdW-DF2": 0.78, "r²SCAN+rVV10": 0.51, "optB88-vdW": 0.78, "RPBE": 2.37, "range": "1.86 eV, 168% of their mean size (0.27 eV without RPBE)", "signs": "agree"}, "clean": {"rev-vdW-DF2": -1.47, "r²SCAN+rVV10": -1.37, "optB88-vdW": -1.42, "RPBE": 0.22}}, "rise_of_the_top_from_the_clean_face_eV": {"rev-vdW-DF2": 2.25, "r²SCAN+rVV10": 1.88, "optB88-vdW": 2.2, "RPBE": 2.14, "range": "0.37 eV, 17% of their mean size (0.37 eV without RPBE)", "signs": "agree"}, "rates": {"about": "By transition-state theory, at kT/h over the highest in free energy of the top and the two sides, with no tunnelling, diffusion or count of equivalent paths. Where two fragments meet, a constant is per site, and is to be multiplied by both coverages. The adsorbate's atoms vibrate harmonically on a rigid slab, with imaginary modes and those under 50 cm⁻¹ raised to that, which understates the entropy of what is loosely bound. They leave out the layer's own vibrations and the entropy of its arrangements. The products apart have no energy here, so no rise to them is counted.", "°C": [200, 300, 400], "forward": {"rev-vdW-DF2_zero_point_change_to_the_top_eV": -0.01, "rev-vdW-DF2_prefactor_over_the_top_at_300_°C_per_s": "1.1e+12", "log10_rate_constant_per_s": {"rev-vdW-DF2": [-2.7, -0.1, 1.7], "r²SCAN+rVV10": [-0.7, 1.5, 3.1], "optB88-vdW": [-4.7, -1.8, 0.3], "RPBE": [-11.5, -7.4, -4.5], "range": [10.8, 8.9, 7.6], "range_without_RPBE": [4.0, 3.3, 2.8]}}, "from_the_gas": {"about": "Of an ideal gas that is trapped at every collision, and then either leaves or takes this step, on 15 sites a nm². It assumes a free way to where the path begins, which may be a ready hole in the layer, so the real chance may be orders of magnitude lower.", "collisions_per_site_and_s_at_10_Pa": [3400.0, 3100.0, 2900.0], "log10_chance_per_collision_if_the_way_in_is_free": {"rev-vdW-DF2": [-14.0, -12.3, -11.2], "r²SCAN+rVV10": [-11.1, -10.0, -9.1], "optB88-vdW": [-14.0, -12.3, -11.1], "RPBE": [-30.9, -26.3, -23.0], "range": [19.8, 16.3, 13.9], "range_without_RPBE": [2.9, 2.3, 2.1]}}}, "in_rev-vdW-DF2": {"apart": {"TiI4*": "it lies clear of the slab"}, "along_the_path": {"before": {"eV_against_the_top_on_the_structures_mesh": -0.47, "parting_Ti1–I3_Å": 2.6, "bonded": "no bond to the slab"}, "top": {"eV_against_the_top_on_the_structures_mesh": 0.0, "parting_Ti1–I3_Å": 3.69, "bonded": "I to 1 Si and 1 Ti; Ti to a spectator's C"}, "after": {"eV_against_the_top_on_the_structures_mesh": -0.01, "parting_Ti1–I3_Å": 4.03, "bonded": "I to 2 Si and 1 Ti; Ti to a spectator's C"}}, "at_the_top": {"bonds_to_the_slab_Å": {"I3–Si(s)": [3.05], "I3–Ti(s)": [3.07]}, "own_bonds_Å": {"Ti1–I2": 2.62, "Ti1–I4": 2.59, "Ti1–I5": 2.59}, "bader_charge_e": -0.36, "bader_charges_e": {"Ti1": 1.5, "I2": -0.49, "I3": -0.44, "I4": -0.47, "I5": -0.47}, "work_function_eV": {"the_layer_alone": 3.79, "with_it": 4.72}, "moment_of_the_cell_μB": 0.74, "wavenumbers_cm-1": "9i 10 18 32 38 42 42 55 59 80 94 106 222 269 311", "to_the_nearest_spectators_Å": ["Ti1–C(l) 2.33", "I3–H(l) 2.80", "I3–H(l) 3.04"], "structure_Å": "Ti1 0.00 0.00 3.65; I2 -2.23 -1.17 4.37; I3 2.59 1.13 1.28; I4 1.97 -1.50 4.42; I5 -0.07 2.46 4.45; Ti(s) 1.66 1.47 -1.63; Si(s) 3.17 3.33 -0.76; C(l) -0.37 -0.20 1.36; H(l) 5.06 2.19 2.04; H(l) 1.05 3.75 1.41"}}, "notes": ["TiI4* is bound differently on the clean face (Ti to 2 Si; I to 1 Si and 1 Ti (×2); I to 1 Si), so the two faces' values are of unlike states.", "On the clean face, the saddle's mode hardly changes the reacting Ti–I distance, so it's mainly another motion, such as a turn, a slide or an approach to the slab.", "The two faces' tops are bound in unlike ways, so their difference includes a change of path.", "In RPBE the reactant lies above the free molecule at this structure, so barriers and rates from that state mean little there."], "doubts": ["Some of these results are doubtful; see the notes after them."], "notes_on_the_results": {"doubts": ["TiI4*, with the layer, moves an atom of the slab by about 1.43 Å, so it doesn't simply lie on the face as that was cut.", "In rev-vdW-DF2 2 of 5 starts of TiI4* on the clean face didn't stay as they were. The lowest of those became TiI3* + I*, 0.71 eV below the given state, which may be short-lived.", "The top, with the layer, moves an atom of the slab by about 1.72 Å, so it doesn't simply lie on the face as that was cut."]}, "run_times": ["a search for a fragment's layers with the learned potential PET-MAD (168 atoms): 6,295 s on 16 vCPUs (AMD EPYC).", "anneals by molecular dynamics, and relaxations with a learned potential, and not DFT (120 atoms): 109 s on one shared H100.", "relaxations with a learned potential, and not DFT (120 atoms): 1 s on one shared H100.", "rev-vdW-DF2 relaxation of a slab in our DFT code, 5 runs (120 atoms): 94 to 316 s each on 16 vCPUs (AMD EPYC, Intel Xeon).", "rev-vdW-DF2 single point on a slab in our DFT code, with a search for lower electronic states, 3 runs (120 atoms): 34 to 384 s each on 16 vCPUs (AMD EPYC, Intel Xeon).", "a search for a fragment's poses with the learned potential PET-MAD (77 atoms): 637 s on 16 vCPUs (AMD EPYC).", "a search for a step's saddles with the learned potential PET-MAD, 2 runs (77 to 125 atoms): 892 to 2,842 s each on 16 vCPUs (AMD EPYC).", "a search for a fragment's poses among spectators with the learned potential PET-MAD (125 atoms): 1,305 s on 16 vCPUs (AMD EPYC).", "rev-vdW-DF2 search for a saddle and its ends in our DFT code, with the learned potential PET-MAD choosing the steps (125 atoms): 4,390 s on 16 vCPUs (Intel Xeon).", "r²SCAN+rVV10 single point on a slab in our DFT code, with a search for lower electronic states (120 atoms): 161 s on 16 vCPUs (AMD EPYC).", "optB88-vdW single point on a slab in our DFT code, with a search for lower electronic states (120 atoms): 55 s on 16 vCPUs (AMD EPYC).", "RPBE single point on a slab in our DFT code, with a search for lower electronic states (120 atoms): 47 s on 16 vCPUs (AMD EPYC).", "rev-vdW-DF2 single point on a slab in our DFT code, with a search for lower electronic states (125 atoms): 231 s on 32 vCPUs (Intel Xeon).", "r²SCAN+rVV10 single point on a slab in our DFT code, with a search for lower electronic states (125 atoms): 211 s on 32 vCPUs (AMD EPYC).", "optB88-vdW single point on a slab in our DFT code, with a search for lower electronic states (125 atoms): 225 s on 32 vCPUs (Intel Xeon).", "RPBE single point on a slab in our DFT code, with a search for lower electronic states (125 atoms): 116 s on 32 vCPUs (AMD EPYC).", "rev-vdW-DF2 force constants of an adsorbate by finite differences in our DFT code (125 atoms): 728 s on 16 vCPUs (AMD EPYC)."]}